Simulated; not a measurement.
{"formula": "Co3(AsO4)2", "space_group": "I-4", "property": "electric field gradients and quadrupole couplings", "method": {"name": "r²SCAN+U (U = 2.3 eV on Co)", "program": "dft", "known_error": "In our tests on 74 crystals, none a known magnet or with a U, 83 quadrupole couplings lay typically 10% from the measured ones, but small ones can be far off, and in four salts with nearly degenerate d orbitals Fe's Mössbauer splittings were mostly 1.6 to 3 times too large."}, "notes": ["The gradients are for atoms at rest. Vzz is the tensor's principal value of largest size. A coupling is the size of eQVzz/h, for the isotope's tabulated quadrupole moment Q (Stone, IAEA, INDC(NDS)-0833, 2021). A site's number counts its element's sites in the structure's order.", "The gradients are those of the magnetic state, whose order, uneven filling of the orbitals or slight distortion can give a site a gradient or an asymmetry that the structure's symmetry forbids. Where it makes a site's atoms differ, the largest is given. An NQR line leaves out the hyperfine field of that order, which would split it.", "The remaining notes are on the crystal's structure and ground state.", "In our tests on oxides, the gap in r²SCAN with a U missed measured ones by 0.5 eV on average, and was about as often too wide as too narrow.", "r²SCAN+U can choose the wrong magnetic order, or give one to a crystal that really has none."], "caution": "Some of these results are doubtful; see the notes after them.", "values": {"sites": {"Co1": {"Vzz_1e21_V_per_m2": 3.53, "asymmetry": 0.05, "isotope": "59Co", "quadrupole_coupling_size_MHz": 35.8, "highest_NQR_line_MHz": 7.68}, "Co2": {"Vzz_1e21_V_per_m2": 9.29, "asymmetry": 0.23, "isotope": "59Co", "quadrupole_coupling_size_MHz": 94.4, "highest_NQR_line_MHz": 20.1}, "Co3": {"Vzz_1e21_V_per_m2": -9.37, "asymmetry": 0.26, "isotope": "59Co", "quadrupole_coupling_size_MHz": 95.2, "highest_NQR_line_MHz": 20.3}, "Co4": {"Vzz_1e21_V_per_m2": 8.89, "asymmetry": 0.83, "isotope": "59Co", "quadrupole_coupling_size_MHz": 90.3, "highest_NQR_line_MHz": 17.9}, "As1": {"Vzz_1e21_V_per_m2": 7.23, "asymmetry": 0.0, "Vzz_axis": "along c", "isotope": "75As", "quadrupole_coupling_size_MHz": 54.4, "highest_NQR_line_MHz": 27.2}, "As2": {"Vzz_1e21_V_per_m2": 6.12, "asymmetry": 0.0, "Vzz_axis": "along c", "isotope": "75As", "quadrupole_coupling_size_MHz": 46.0, "highest_NQR_line_MHz": 23.0}, "As3": {"Vzz_1e21_V_per_m2": 7.86, "asymmetry": 0.44, "Vzz_axis": "at 81° to its shortest bond (to O)", "isotope": "75As", "quadrupole_coupling_size_MHz": 59.1, "highest_NQR_line_MHz": 30.5}, "O1": {"Vzz_1e21_V_per_m2": 10.0, "asymmetry": 0.25, "isotope": "17O", "quadrupole_coupling_size_MHz": 6.2, "highest_NQR_line_MHz": 1.84}, "O2": {"Vzz_1e21_V_per_m2": 12.9, "asymmetry": 0.59, "isotope": "17O", "quadrupole_coupling_size_MHz": 8.01, "highest_NQR_line_MHz": 2.27}, "O3": {"Vzz_1e21_V_per_m2": 14.1, "asymmetry": 0.21, "isotope": "17O", "quadrupole_coupling_size_MHz": 8.71, "highest_NQR_line_MHz": 2.59}, "O4": {"Vzz_1e21_V_per_m2": 15.3, "asymmetry": 0.35, "isotope": "17O", "quadrupole_coupling_size_MHz": 9.45, "highest_NQR_line_MHz": 2.77}, "O5": {"Vzz_1e21_V_per_m2": 13.5, "asymmetry": 0.39, "isotope": "17O", "quadrupole_coupling_size_MHz": 8.35, "highest_NQR_line_MHz": 2.43}, "O6": {"Vzz_1e21_V_per_m2": 14.0, "asymmetry": 0.46, "isotope": "17O", "quadrupole_coupling_size_MHz": 8.68, "highest_NQR_line_MHz": 2.51}}}, "structure": {"cell": {"a": 6.885, "c": 18.664}, "sites": [["Co", "2a", 0, 0, 0], ["Co", "4e", 0, 0, 0.2729], ["Co", "4f", 0, 0.5, 0.0226], ["Co", "8g", 0.2463, 0.2459, 0.3734], ["As", "2b", 0, 0, 0.5], ["As", "2c", 0, 0.5, 0.25], ["As", "8g", 0.1546, 0.7535, 0.8741], ["O", "8g", 0.0043, 0.2732, 0.9467], ["O", "8g", 0.0103, 0.2045, 0.8086], ["O", "8g", 0.0421, 0.2715, 0.0995], ["O", "8g", 0.0504, 0.2192, 0.6423], ["O", "8g", 0.0461, 0.292, 0.2953], ["O", "8g", 0.0583, 0.2091, 0.4567]], "relaxed_in": "r²SCAN+U (U = 2.3 eV on Co)", "starting_structure": "a calculated one from the Materials Project"}, "ground_state": {"method": "r²SCAN+U", "program": "dft", "energy_above_hull_meV_per_atom": 13, "magnetic_order": "ferrimagnetic", "kind_of_order_is_decided_in_this_method": false}, "notes_on_the_results": {"notes": ["By Löwdin's projections, As1's p orbital along the axis of Vzz holds 0.66 electrons, and the two across it 0.66 each on average; As2's p orbital along the axis of Vzz holds 0.66 electrons, and the two across it 0.66 each on average; As3's p orbital along the axis of Vzz holds 0.67 electrons, and the two across it 0.67 each on average. These counts move charge from anions to cations, so they compare only between sites with like neighbours, and to about 0.03 electron. In our tests an imbalance of under 0.2 electron followed the gradient poorly.", "Where the asymmetry is near 1, Vzz's sign and axis say little.", "The remaining notes are on the crystal's structure and ground state.", "The crystal lies 13 meV per atom above another structure of this formula, one from the Materials Project in space group P2_1/c.", "The magnetic order is undecided, since the lowest states are too close to rank with confidence.", "The electrons with a U may settle in several states, and this is the lowest that a search found in this cell."]}, "run_times": {"this_property": ["r²SCAN+U single point with electric field gradients (39 atoms, 100 k-points, spin-polarised): 5.0 min on 16 vCPUs (Intel Xeon).", "r²SCAN+U single point (39 atoms, 100 k-points, spin-polarised): 6.9 min on 16 vCPUs (Intel Xeon).", "Together these used 3.2 vCPU-hours."]}}